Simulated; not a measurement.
{"title": "Ga(C₂H₅)₂* → GaC₂H₅* + H* + C₂H₄(g), at two bonded surface atoms (Ga–H and As–Ga(C₂H₅)₂) on GaAs(110)", "sort": "β-hydride elimination", "process": "epitaxy on GaAs from the vapour, or its doping, pretreatment or contamination", "equation": "Ga(C₂H₅)₂* → GaC₂H₅* + H* + C₂H₄(g)", "surface": "GaAs(110): unreconstructed, and the face of cleavage rather than the usual one of growth. It is clean but for the reacting site. The site is two bonded surface atoms (Ga and As), of which the first bears H and the second Ga(C₂H₅)₂. In the equation, * marks a group on the surface.", "series": [{"series": "β-hydride elimination, as the crystal changes (reaction: Ga(C₂H₅)₂* → GaC₂H₅* + H* + C₂H₄(g); face: (110); cover of the other sites: none; site: two bonded surface atoms; group's atom: the anion; other atom's group: H)", "what_changes": "the crystal", "here": "GaAs, at two bonded surface atoms (Ga–H and As–Ga(C₂H₅)₂)"}], "method": {"slab": "The slab has 5 atomic layers, and was built at the bulk's r²SCAN+rVV10 lattice constants. Its lowest layer is held, as is the underside's ending of H. The top's reconstruction and cover were chosen, and weren't tested against others. For this record DFT relaxed all but the 24 held atoms of the slab's 88 (Ga₃₁As₃₀C₄H₂₃), in a periodic cell of 11.98 by 11.30 Å at 90° (1.35 nm²) that is 27.5 Å high.", "dft": "Plane-wave PAW DFT in our DFT code, with a cutoff of 510 eV (around which the plane waves fade out), a 2×2 mesh of k-points shifted from Γ by 0.5 and 0.5 of a step, Gaussian smearing of 0.02 eV and a dipole correction. Each gas is one molecule in a box, at the same cutoff. Structures were converged on r²SCAN+rVV10's own forces, to 0.03 eV/Å unless a doubt says otherwise, by our optimiser, in which a learned potential only chooses the next point. Each energy is then a single point with a search for lower electronic states, magnetic ones included. The values in HSE06-D3(BJ), rev-vdW-DF2, RPBE and ωB97M-V are such single points on r²SCAN+rVV10's structures, and not those methods' own minima or saddles. RPBE has no dispersion term, so can put a state that dispersion binds, as it does a large adsorbed molecule, far too high.", "search": "Paths were searched with the potential PET-MAD (PET-MAD-S 1.6, learned from r²SCAN without spin), with D3(BJ) added. From 6 choices of reacting atoms it relaxed 112 poses with the bonds half made, tried to climb from 16 of them to saddles, and drove the bonds from 10 other starts, and found 9 paths, repeats included. The choices were of these sorts: the group's β H atom goes to a surface Ga atom that is bonded to its site; the group's β H atom goes to a surface Ga atom that is three or more bonds from its site. 4 of the lowest paths were then tried in DFT. The record gives one that runs downhill from the gas if there is one, and otherwise the lowest, preferring those without side reactions. Each saddle has a negative curvature in DFT, and was followed down on both sides. A lower path, or another reaction altogether, may exist.", "zero_point_terms": "They are harmonic, from the vibrations of 16 atoms at and around the reacting bonds, with all the others held. Each is for r²SCAN+rVV10's own states, and needn't suit a method whose value is between others.", "warnings": "The optimiser's points go through the program's interface for dynamics, which can warn of a trajectory's energy whenever the search jumps to an unrelated structure. A real change of electronic state at a given structure shows against its single point, and is then listed as a doubt."}, "known_errors": ["Too few measurements were found to check this sort of step. Against 2 barriers to ethylene's leaving from ethyl groups on Si(001), with and without Ge, with zero-point terms added and the lowest of our mechanisms for each, r²SCAN+rVV10 was off by 0.06 eV on average (3% of their mean size), and too high in 1. On the same structures the error was 0.17 eV (9%) in HSE06-D3(BJ), 0.16 eV (8%) in rev-vdW-DF2, 0.59 eV (31%) in RPBE. Both references rest on desorption peaks with an assumed prefactor, and are uncertain by about 15%.", "In 94 random steps of this kind, a second search with two to four times the tries found a path more than 0.1 eV lower, or one with no barrier, in 6, where barriers averaged 1.0 eV. Six slower ones hadn't ended, and neither search can find a mechanism that wasn't among its routes.", "On our structures, mostly of non-metals, VASP's single points repeated 133 of r²SCAN+rVV10's barriers to 0.008 eV on average (1% of their mean size), and 159 reaction energies to 0.012 eV (1%). A finer k-mesh moved such values by under 0.01 eV on average (under 1%), and by 0.17 eV at most.", "Energies are electronic ones, extrapolated to no smearing, with no zero-point, thermal or entropy terms and no spin–orbit coupling. They hold for this slab and coverage, and the slab's size wasn't varied for this case."], "reacting_bonds": {"site_and_mechanism": "the group's β H atom goes to a surface Ga atom that is three or more bonds from its site", "bonds_to_form": ["H85–Ga10"], "bonds_to_break": ["C83–H85"], "bonds_free_to_break_or_stay": ["Ga74–C83", "Ga74–C82"]}, "outcome": "One saddle was found on the path. The path's largest rise is from the surface before the step to the products apart.", "values": [{"quantity": "barrier", "definition": "The energy of the saddle less that of the surface before the step.", "eV": {"r²SCAN+rVV10": 1.31, "HSE06-D3(BJ)": 1.46, "rev-vdW-DF2": 1.25, "RPBE": 1.39, "ωB97M-V": 1.6}, "agreement": "The slab's 4 methods with dispersion span 0.35 eV, or 27% of r²SCAN+rVV10's value.", "zero_point_term_to_add_eV": {"r²SCAN+rVV10": -0.17}}, {"quantity": "reverse barrier", "definition": "The energy of the saddle less that of the path's end.", "eV": {"r²SCAN+rVV10": 0.5, "HSE06-D3(BJ)": 0.54, "rev-vdW-DF2": 0.5, "RPBE": 0.62, "ωB97M-V": 0.73}, "agreement": "The slab's 4 methods with dispersion span 0.23 eV, or 46% of r²SCAN+rVV10's value.", "zero_point_term_to_add_eV": {"r²SCAN+rVV10": -0.03}}, {"quantity": "largest rise", "definition": "Each method's own largest rise from one state to a later one, between the reactants and the products, among the states that it calculated. In r²SCAN+rVV10 it's from the surface before the step to the products apart.", "eV": {"r²SCAN+rVV10": 1.45, "HSE06-D3(BJ)": 1.57, "rev-vdW-DF2": 1.26, "RPBE": 1.39, "ωB97M-V": 1.6}, "agreement": "The slab's 4 methods with dispersion span 0.34 eV, or 23% of r²SCAN+rVV10's value.", "zero_point_term_to_add_eV": {"r²SCAN+rVV10": -0.21}}, {"quantity": "reaction energy"}, {"quantity": "reaction energy to the lowest product found"}, {"quantity": "reaction energy before anything leaves"}, {"quantity": "desorption energy of what leaves", "definition": "The energy of the products apart less that of the path's end. It includes the surface's relaxation afterwards, and no barrier to it was searched for.", "eV": {"r²SCAN+rVV10": 0.64, "HSE06-D3(BJ)": 0.64, "rev-vdW-DF2": 0.51, "RPBE": 0.03, "ωB97M-V": 0.61}, "agreement": "The slab's 4 methods with dispersion agree on the sign, and span 0.13 eV, or 20% of r²SCAN+rVV10's value.", "zero_point_term_to_add_eV": {"r²SCAN+rVV10": -0.08}}], "rate_constants": {"about": "log₁₀ of rates in s⁻¹ over one saddle at one site, by harmonic transition-state theory. Each takes its method's energies, and r²SCAN+rVV10's quantum vibrations of the atoms that the zero-point terms cover, with those under 50 cm⁻¹ raised to that. The spread is that of the methods with dispersion. It isn't the whole error, since tunnelling, other paths, anharmonic motion and the other atoms' entropy are left out. None is given where a barrier is too low for the theory, or from a molecule that the method binds by under 3kT. They haven't been checked against measurements, and aren't rates of growth or etching.", "tables": [{"of": "From the surface before the step over the saddle. The products lie above this saddle, so the whole step can be far slower.", "rates": [{"celsius": 400, "log10_per_second": {"r²SCAN+rVV10": 3.9, "HSE06-D3(BJ)": 2.7, "rev-vdW-DF2": 4.3, "RPBE": 3.3, "ωB97M-V": 1.7}, "spread_in_decades": 2.6}, {"celsius": 550, "log10_per_second": {"r²SCAN+rVV10": 5.5, "HSE06-D3(BJ)": 4.5, "rev-vdW-DF2": 5.8, "RPBE": 5.0, "ωB97M-V": 3.7}, "spread_in_decades": 2.1}, {"celsius": 700, "log10_per_second": {"r²SCAN+rVV10": 6.6, "HSE06-D3(BJ)": 5.8, "rev-vdW-DF2": 6.9, "RPBE": 6.2, "ωB97M-V": 5.1}, "spread_in_decades": 1.8}]}, {"of": "Backwards from the path's end over the saddle. The molecule can desorb instead, so this doesn't rank gases by how readily they react.", "rates": [{"celsius": 400, "log10_per_second": {"r²SCAN+rVV10": 8.6, "HSE06-D3(BJ)": 8.2, "rev-vdW-DF2": 8.6, "RPBE": null, "ωB97M-V": 6.9}, "spread_in_decades": 1.7}, {"celsius": 550, "log10_per_second": {"r²SCAN+rVV10": 9.2, "HSE06-D3(BJ)": 8.9, "rev-vdW-DF2": 9.2, "RPBE": null, "ωB97M-V": 7.8}, "spread_in_decades": 1.4}, {"celsius": 700, "log10_per_second": {"r²SCAN+rVV10": 9.7, "HSE06-D3(BJ)": 9.4, "rev-vdW-DF2": 9.7, "RPBE": null, "ωB97M-V": 8.5}, "spread_in_decades": 1.2}]}]}, "states": {"about": "All of these are r²SCAN+rVV10's, unless a key names another method. An atom's number is its place in the cell, and a bonded neighbour is any atom within about 1.3 times the sum of the covalent radii, which at a saddle can be a mere contact. Energies count from the surface before the step, with any arriving gas far away. An imaginary wavenumber is from DFT's curvature along a direction that the optimiser's model gave, so its size is a lower limit. Stiff vibrations are the harmonic ones above 1300 cm⁻¹, of the atoms around the reacting bonds alone. A slab's gap and edges are those of the whole thin slab at its k-points, surface states and underside included, so they aren't the material's own. Those points omit Γ, so they can overstate even the slab's gap, and serve only to compare states. Where a molecule has no bound empty level, its LUMO is a state of its box. The dipole is the whole cell's, and is positive where its positive end is on top.", "in_order": [{"state": "the surface before the step", "is": "a minimum", "energy_eV": 0.0, "lengths_Å": {"H85–Ga10": 2.69, "C83–H85": 1.1, "Ga74–C83": 2.89, "Ga74–C82": 1.96}, "bonded_neighbours_Å": {"Ga10": "As7 2.41, As8 2.42, As22 2.42", "Ga74": "C82 1.96, C75 1.97, As2 2.42", "C82": "H88 1.09, H87 1.09, C83 1.53, Ga74 1.96", "C83": "H84 1.09, H86 1.09, H85 1.10, C82 1.53", "H85": "C83 1.10"}, "bader_charges_e": {"Ga10": 0.67, "Ga74": 1.11, "C82": -0.35, "C83": 0.03, "H85": -0.04}, "gap_eV": {"r²SCAN+rVV10": 1.81, "HSE06-D3(BJ)": 2.2}, "band_edges_from_the_vacuum_eV": {"r²SCAN+rVV10": {"highest_filled": -5.0, "lowest_empty": -3.2}, "HSE06-D3(BJ)": {"highest_filled": -5.21, "lowest_empty": -3.0}}, "dipole_e_Å": 0.24}, {"state": "the path's start", "is": "a minimum", "energy_eV": -0.01, "lengths_Å": {"H85–Ga10": 2.63, "C83–H85": 1.1, "Ga74–C83": 2.89, "Ga74–C82": 1.97}}, {"state": "the saddle", "is": "a saddle", "energy_eV": 1.31, "lengths_Å": {"H85–Ga10": 1.97, "C83–H85": 1.67, "Ga74–C83": 2.38, "Ga74–C82": 2.11}, "angles_deg": {"C83–H85–Ga10": 135}, "imaginary_wavenumber_per_cm": 705, "bonded_neighbours_Å": {"Ga10": "H85 1.97, As22 2.42, As8 2.43, As7 2.47", "Ga74": "H85 1.87, C75 1.97, C82 2.11, C83 2.38, As2 2.41", "C82": "H88 1.08, H87 1.08, C83 1.41, Ga74 2.11", "C83": "H86 1.08, H84 1.08, C82 1.41, Ga74 2.38", "H85": "Ga74 1.87, Ga10 1.97"}, "bader_charges_e": {"Ga10": 0.71, "Ga74": 1.07, "C82": -0.26, "C83": -0.07, "H85": -0.34}, "gap_eV": {"r²SCAN+rVV10": 1.8, "HSE06-D3(BJ)": 2.22}, "dipole_e_Å": 0.41}, {"state": "the path's end", "is": "a minimum", "energy_eV": 0.81, "lengths_Å": {"H85–Ga10": 1.98, "C83–H85": 2.65, "Ga74–C83": 2.56, "Ga74–C82": 2.51}, "bonded_neighbours_Å": {"Ga10": "H85 1.98, As22 2.41, As8 2.43, As7 2.46", "Ga74": "H85 1.64, C75 1.97, C82 2.51, As2 2.42", "C82": "H88 1.08, H87 1.08, C83 1.34, Ga74 2.51", "C83": "H86 1.08, H84 1.08, C82 1.34", "H85": "Ga74 1.64, Ga10 1.98"}, "bader_charges_e": {"Ga10": 0.73, "Ga74": 1.08, "C82": -0.1, "C83": -0.08, "H85": -0.43}, "gap_eV": {"r²SCAN+rVV10": 1.8, "HSE06-D3(BJ)": 2.2}, "dipole_e_Å": 0.53, "other_bonds_since_the_reactants": "Ga74–H85 formed"}, {"state": "the surface after the step", "is": "a minimum", "lengths_Å": {"H85–Ga10": 2.04}, "stiff_vibrations_per_cm": [1424, 1559, 2991, 3037], "bonded_neighbours_Å": {"Ga10": "As22 2.42, As8 2.44, As7 2.45", "Ga74": "H85 1.63, C75 1.96, As2 2.41", "H85": "Ga74 1.63"}, "bader_charges_e": {"Ga10": 0.71, "Ga74": 1.05, "H85": -0.42}, "gap_eV": {"r²SCAN+rVV10": 1.8, "HSE06-D3(BJ)": 2.2}, "band_edges_from_the_vacuum_eV": {"r²SCAN+rVV10": {"highest_filled": -5.1, "lowest_empty": -3.3}, "HSE06-D3(BJ)": {"highest_filled": -5.29, "lowest_empty": -3.1}}, "dipole_e_Å": 0.18, "other_bonds_since_the_reactants": "Ga74–H85 formed"}, {"state": "the leaving gas", "is": "a molecule of C₂H₄", "stiff_vibrations_per_cm": [1387, 1472, 1682, 3119, 3137, 3196, 3225], "bonded_neighbours_Å": {"C82": "H88 1.08, H87 1.08, C83 1.32", "C83": "H84 1.08, H86 1.08, C82 1.32"}, "bader_charges_e": {"C82": -0.03, "C83": -0.03}, "homo_lumo_gap_eV": {"r²SCAN+rVV10": 6.24, "HSE06-D3(BJ)": 7.1}}]}, "structures": {"about": "Positions in Å of the reacting groups and the atoms that hold them, with the vacuum along +z. The slab is periodic in its plane, so two bonded atoms may be printed a cell apart. The minima and saddles are r²SCAN+rVV10's.", "the path's start": "As2 4.04 12.67 15.23; As7 -0.01 6.78 15.46; As8 3.99 6.80 15.49; Ga10 1.99 7.97 14.82; As22 2.00 9.81 13.26; Ga74 3.98 11.08 17.06; C75 5.67 10.16 17.46; C82 2.34 10.82 18.11; C83 1.55 9.60 17.61; H84 0.65 9.42 18.21; H85 1.21 9.75 16.58; H86 2.15 8.68 17.65; H87 2.63 10.68 19.15; H88 1.71 11.71 18.06", "the saddle": "As2 3.94 12.59 15.19; As7 0.09 6.91 15.53; As8 4.04 6.78 15.47; Ga10 2.13 8.19 14.98; As22 2.00 9.81 13.19; Ga74 3.69 10.86 16.84; C75 5.17 9.83 17.65; C82 2.21 11.21 18.30; C83 1.61 10.08 17.70; H84 0.75 10.21 17.06; H85 2.45 9.55 16.36; H86 1.72 9.10 18.15; H87 2.72 11.08 19.25; H88 1.77 12.18 18.10", "the path's end": "As2 3.96 12.59 15.20; As7 0.06 6.90 15.53; As8 4.02 6.80 15.48; Ga10 2.09 8.19 14.96; As22 1.99 9.80 13.17; Ga74 3.65 10.70 16.69; C75 5.19 9.97 17.68; C82 2.62 11.98 18.59; C83 1.83 10.90 18.47; H84 0.91 10.94 17.89; H85 2.49 9.65 16.24; H86 2.06 9.97 18.97; H87 3.51 11.97 19.21; H88 2.35 12.92 18.12"}, "run_times": ["relaxations with the learned potential PET-MAD and D3(BJ) (88 atoms): 65 s on 8 vCPUs (Intel Xeon).", "search for the step's paths with the learned potential PET-MAD and D3(BJ) (88 atoms): 1,966 s on 16 vCPUs (AMD EPYC).", "r²SCAN+rVV10 relaxation in our DFT code, with the learned potential PET-MAD choosing the steps, 5 runs (82 to 88 atoms): 95 to 335 s each on 16 vCPUs (AMD EPYC, Intel Xeon).", "r²SCAN+rVV10 single point in our DFT code, with a search for lower electronic states, 8 runs (82 to 88 atoms): 146 to 564 s each on 16 vCPUs (AMD EPYC, Intel Xeon, Intel Xeon 6975P-C).", "r²SCAN+rVV10 search for saddles and their ends in our DFT code, with the learned potential PET-MAD choosing the steps (88 atoms): 1,065 s on 16 vCPUs (AMD EPYC).", "search for the lowest product with the learned potential PET-MAD and D3(BJ) (88 atoms): 327 s on 16 vCPUs (AMD EPYC).", "r²SCAN+rVV10 relaxation of a molecule in our DFT code, with the learned potential PET-MAD choosing the steps (6 atoms): 21 s on 8 vCPUs (AMD EPYC).", "r²SCAN+rVV10 single point of a molecule in our DFT code, with a search for lower electronic states (6 atoms): 37 s on 8 vCPUs (AMD EPYC 9755).", "rev-vdW-DF2 single point in our DFT code, with a search for lower electronic states, 2 runs (82 to 88 atoms): 87 to 289 s each on 16 vCPUs (AMD EPYC, Intel Xeon).", "RPBE single point in our DFT code, with a search for lower electronic states, 2 runs (82 to 88 atoms): 81 to 156 s each on 16 vCPUs (AMD EPYC, Intel Xeon).", "HSE06-D3(BJ) single point in our DFT code, with a search for lower electronic states, 2 runs (82 to 88 atoms): 27 to 30 s each on one H100.", "ωB97M-V single point in our DFT code, with a search for lower electronic states, 2 runs (82 to 88 atoms): 64 to 68 s each on one H100.", "rev-vdW-DF2 single point of a molecule in our DFT code, with a search for lower electronic states (6 atoms): 16 s on 8 vCPUs (AMD EPYC).", "RPBE single point of a molecule in our DFT code, with a search for lower electronic states (6 atoms): 11 s on 8 vCPUs (AMD EPYC 9755).", "HSE06-D3(BJ) single point of a molecule in our DFT code, with a search for lower electronic states (6 atoms): 15 s on 8 vCPUs (AMD EPYC 9755).", "ωB97M-V single point of a molecule in our DFT code, with a search for lower electronic states (6 atoms): 105 s on 8 vCPUs (AMD EPYC 9755).", "rev-vdW-DF2 single points on 3 structures in our DFT code, with a search for lower electronic states (88 atoms): 329 s on 16 vCPUs (AMD EPYC).", "RPBE single points on 3 structures in our DFT code, with a search for lower electronic states (88 atoms): 301 s on 16 vCPUs (AMD EPYC).", "HSE06-D3(BJ) single points on 3 structures in our DFT code, with a search for lower electronic states (88 atoms): 72 s on one H100.", "ωB97M-V single points on 3 structures in our DFT code, with a search for lower electronic states (88 atoms): 196 s on one H100.", "r²SCAN+rVV10 force constants by finite differences in our DFT code, 4 runs (82 to 88 atoms): 1,914 to 4,327 s each on 16 vCPUs (AMD EPYC, Intel Xeon).", "r²SCAN+rVV10 force constants by finite differences in our DFT code (6 atoms): 98 s on 8 vCPUs (AMD EPYC)."]}